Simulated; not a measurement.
{"formula": "SrPdZn", "space_group": "P6_3/mmc", "property": "electric field gradients and quadrupole couplings", "method": {"name": "r²SCAN", "program": "our DFT code", "known_error": "In our tests on 74 crystals, 83 quadrupole couplings of various elements lay typically 10% from the measured ones, and within 25% four times in five, though small ones can be far off."}, "notes": ["The gradients are for atoms at rest. Vzz is the tensor's principal value of largest size. A coupling is the size of eQVzz/h, for the isotope's tabulated quadrupole moment Q (Stone, IAEA, INDC(NDS)-0833, 2021).", "The gradient at Pd is what is left of large parts that cancel. In our repeats of gradients over 0.3 × 10²¹ V/m² that passed our other checks, our DFT code's and VASP's sizes differed by over a quarter at 3 of 36 sites of Pd and 12 of 55 of Pt."], "caution": "Some of these results are doubtful; see the notes after them.", "values": {"sites": {"Sr": {"Vzz_1e21_V_per_m2": -3.13, "asymmetry": 0.0, "isotope": "87Sr", "quadrupole_coupling_size_MHz": 23.1, "highest_NQR_line_MHz": 3.84}, "Pd": {"Vzz_1e21_V_per_m2": 5.16, "asymmetry": 0.0, "isotope": "105Pd", "quadrupole_coupling_size_MHz": 82.3, "highest_NQR_line_MHz": 24.7}, "Zn": {"Vzz_1e21_V_per_m2": 7.64, "asymmetry": 0.0, "Vzz_axis": "along c", "isotope": "67Zn", "quadrupole_coupling_size_MHz": 22.5, "highest_NQR_line_MHz": 6.76}}}, "structure": {"cell": {"a": 4.384, "c": 8.633}, "sites": [["Sr", "2a", 0, 0, 0], ["Pd", "2c", "1/3", "2/3", 0.25], ["Zn", "2d", "1/3", "2/3", 0.75]], "relaxed_in": "r²SCAN", "starting_structure": "a calculated one from the Alexandria database"}, "ground_state": {"method": "r²SCAN", "program": "our DFT code", "energy_above_hull_meV_per_atom": 0, "magnetic_order": "none"}, "notes_on_the_results": {"notes": ["At Sr and Pd, a coarser mesh of k-points may change the gradient by up to a quarter, or by 0.04 × 10²¹ V/m² where it is small."]}, "run_times": {"this_property": ["Our DFT code, r²SCAN single point with electric field gradients (6 atoms, 3,610 k-points): 14 s on 16 vCPUs (AMD EPYC).", "Our DFT code, r²SCAN single point with electric field gradients (6 atoms, 1,800 k-points): 15 s on 4 vCPUs (AMD EPYC).", "Together these used 4.7 vCPU-minutes."]}}